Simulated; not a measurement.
{"film": "amorphous In–Ga–Zn oxide (In:Ga:Zn = 3:2:1)", "defect": "one added H", "method": "Plane-wave PAW DFT in VASP 6.6.1, with the potentials In_d, Ga_d_GW, Zn, O and H, at 450 eV, in a periodic amorphous cell of about 72 metal atoms, made self-consistent at the one k-point (¼, ¼, ¼). Each run begins with a rough one in PBEsol, which in a charged cell gives a BRMIX warning, as it starts from neutral atoms. Every run is a single point at a structure that r²SCAN relaxed in our DFT code, in a cell that a learned potential had quenched. A defect's structure is a minimum from a search about one site. It needn't be the lowest there, nor its charge the stable one. The cell has one defect for about 100 O, and a uniform background cancels any charge. Its O are matched to the perfect film's by the least movement, which also names any vacant site, and a distance from the defect is from the nearest of that site and its H. r²SCAN and LAK are meta-GGAs, and HSE06 is a screened hybrid. A quadrupole coupling, as NMR sees it, is C_Q = eQV_zz/h, where V_zz is the largest principal value in size of the electric field gradient at the nucleus, with the atoms at rest and no spin. η is that tensor's asymmetry, from 0 to 1, and near 1 the sign of C_Q means little. Q is 2.85783 for ²H, −25.58 for ¹⁷O, 772 for ¹¹⁵In, 107 for ⁷¹Ga and 122 for ⁶⁷Zn, in mb (Pyykkö, Mol. Phys. 116, 1328, 2018), the last good to 8%. The cores are frozen, so their polarisation is left out. The atoms described are any H, any hydroxyl's O, the nearest metal to any H on metal and, where electrons are trapped, the nearby metal or pair of metals whose spheres gain most s electrons in r²SCAN. Beside an H, those must also match the metals that hold the electrons in our DFT code. If that leaves no O or no metal, the most changed one is added, which is that within 4 Å whose 1s level the defect moves most, up or down. In, Ga and Zn count as bonded to O within 2.65, 2.35 and 2.5 Å, and to H within 2.45, 2.2 and 2.25, and H to O within 1.3.", "film's_making": "The film is modelled by 8 cubic, periodic and stoichiometric cells of 174 atoms, with no surface and no hydrogen of their own. A learned potential cooled each from a melt, at 10 K/ps from 1,900 to 700 K, at no pressure. r²SCAN relaxed the cells to zero pressure, though a cube keeps a shear stress of about 1 GPa, and aged them: it put a vacancy (neutral, and +2) or a proton at each O, or a hydride beside each metal atom, relaxed, undid that and relaxed again, and kept any form that was over 0.04 eV lower with no O–O or metal–metal bond. A wider search can still find lower ones. A sputtered or ALD film isn't made so, and its structure may differ.", "known_errors": "Against PySCF's r²SCAN with all electrons in 11 small molecules, the gradients at In, Ga and Zn were on average 10 to 12% too small with the usual potentials, and 2 to 4% with semicore ones, which free the next s and p shells. With either they were about 4% too small at O, and 3% too large at H. In four cells of amorphous InGaZnO₄, semicore potentials raised In's by 10%, Ga's by 9% and Zn's by 4%. No value here is corrected for that. In five defects' cells with the usual potentials, a cutoff of 600 eV or four k-points moved an element's in r²SCAN by under 1% on average. No larger cell was tried, and no second code has repeated a film.", "lab_check": "Against seven measured couplings of Zn, Ga and O in crystalline oxides and hydroxides, r²SCAN's median miss was 20%, which misses our bar of 15%, LAK's 20% and HSE06's 18%. r²SCAN's were 20 to 26% too small at three Ga, 43% at the one Zn, and up to 17% too large at three O. With semicore potentials, which we tried afterwards, its median miss was 18%. We found none at In or H, or in a film.", "series": "Quadrupole couplings: added H atoms in amorphous In–Ga–Zn oxide (In:Ga:Zn = 3:2:1)", "cell": {"name": "cell 8, site 85", "atoms_with_no_defect": "In36 Ga24 Zn12 O102", "side_Å": 13.08, "film's_density_g/cm³": 6.15}, "charge": "−1", "hydrogen_is": "a hydroxyl", "atoms_within_4_Å_of_the_defect_or_described_below,_by_their_numbers_in_this_cell,_xyz_in_Å": "H 174: 0.00 0.00 0.00; O 157: 0.93 -0.26 -0.13; O 76: -0.27 -0.11 2.37; O 87: -1.32 2.06 0.48; In 3: 0.65 -2.27 -1.00; Ga 57: -0.15 1.72 1.90; O 102: -1.49 -2.10 0.29; In 10: 0.66 0.97 -2.35; In 34: 1.56 -1.07 1.83; O 72: -0.23 -1.08 -2.53; Ga 51: -1.80 -1.17 1.88; O 137: 1.62 2.23 1.66; O 85: 0.98 -2.93 1.05; O 91: -3.07 0.13 1.72; O 128: -2.66 0.87 -2.15; Zn 67: 3.26 1.54 0.75; O 147: 3.43 -0.36 1.38; Ga 54: -3.19 1.83 0.82; In 2: -2.44 -1.12 -2.75; O 153: 2.80 -2.49 -1.00", "about_this_form": ["In r²SCAN this form's highest filled level lies over the conduction edge or within 0.3 eV of it, so in a larger cell the band may take its electrons.", "Its H is bonded as at charge +1, and metals nearby trap the two further electrons. Except in Ga-rich films with no In, such forms nearly always lie over their site's form at +1 in HSE06, even with the Fermi level at the conduction edge."], "nuclei": [{"nucleus": "²H of atom 174", "is": "a hydroxyl's H", "neighbours_(and_how_many_O_each_metal_has)": "nearest O at 0.969 and 2.38 Å; its O has In at 2.21 Å (6 O), In at 2.22 Å (5 O), In at 2.55 Å (4 O)", "C_Q_MHz": {"r²SCAN": 0.29, "LAK": 0.29, "HSE06": 0.293}, "η": {"r²SCAN": 0.03, "LAK": 0.03, "HSE06": 0.03}}, {"nucleus": "¹⁷O of atom 157", "is": "a hydroxyl's O", "neighbours_(and_how_many_O_each_metal_has)": "In at 2.21 Å (6 O), In at 2.22 Å (5 O), In at 2.55 Å (4 O); H at 0.969 Å", "from_the_defect_Å": 0.97, "in_the_perfect_film": "In at 2.06 Å (5 O), In at 2.17 Å (6 O), In at 2.26 Å (5 O)", "moved_from_there_Å": 0.21, "in_the_perfect_film_in_r²SCAN": {"C_Q_MHz": -5.15, "η": 0.97}, "C_Q_MHz": {"r²SCAN": -6.66, "LAK": -7.08, "HSE06": -6.65}, "η": {"r²SCAN": 0.15, "LAK": 0.11, "HSE06": 0.15}}, {"nucleus": "¹¹⁵In of atom 10", "is": "a metal with a share of the trapped electrons", "neighbours": "O at 2.15, 2.25, 2.37 and 2.55 Å; nearest metal In at 3.16 Å", "from_the_defect_Å": 2.63, "in_the_perfect_film": "O at 2.06, 2.10, 2.13, 2.18 and 2.46 Å; nearest metal In at 3.11 Å", "moved_from_there_Å": 1.42, "s_electrons_gained_in_r²SCAN": 0.21, "in_the_perfect_film_in_r²SCAN": {"C_Q_MHz": -292, "η": 0.81}, "C_Q_MHz": {"r²SCAN": 328, "LAK": 328, "HSE06": 342}, "η": {"r²SCAN": 0.2, "LAK": 0.26, "HSE06": 0.26}}], "other_atoms_within_4_Å": {"columns": "the atom (and its neighbours), its distance from the defect in Å, C_Q in MHz in the perfect film in r²SCAN, the same here in r²SCAN, LAK and HSE06, and η here in r²SCAN", "rows": ["O 76 (InGa2) 2.38 4.14 4.00 3.80 4.13 0.51", "O 87 (InGa2, was In2Ga2) 2.50 2.76 5.14 4.81 5.37 0.27", "In 3 (6 O) 2.56 273 234 232 247 0.13", "Ga 57 (4 O) 2.57 8.1 5.8 5.8 6.2 0.43", "O 102 (In3Ga) 2.59 -2.97 -2.91 -2.82 -2.96 0.30", "In 34 (5 O) 2.64 -140 174 171 185 0.32", "O 72 (In4) 2.77 2.52 1.34 1.22 1.37 0.36", "Ga 51 (4 O) 2.85 19.0 18.7 18.8 19.5 0.91", "O 137 (Ga2Zn) 3.22 5.60 5.70 5.36 5.92 0.68", "O 85 (In4) 3.26 -1.95 -1.53 -1.43 -1.61 0.87", "O 91 (InGa2) 3.52 4.89 4.59 -4.34 4.83 0.99", "O 128 (In3, was In4) 3.53 -1.92 2.22 1.97 2.37 0.47", "Zn 67 (4 O) 3.68 19.4 18.4 18.9 18.7 0.31", "O 147 (In3Zn) 3.71 -1.11 -1.18 -1.11 -1.28 0.55", "Ga 54 (5 O) 3.77 -7.5 8.4 8.4 8.8 0.75", "In 2 (5 O, was 6 O) 3.84 314 278 274 292 0.40", "O 153 (In3, was In4) 3.88 3.08 3.79 3.38 4.08 0.31"]}, "run_times": ["r²SCAN ground state, with core levels and field gradients, in VASP, 2 runs (174 to 175 atoms): 612 to 703 s each on 16 vCPUs (AMD EPYC, Intel Xeon).", "LAK ground state, with core levels and field gradients, in VASP (175 atoms): 856 s on 16 vCPUs (Intel Xeon).", "HSE06 ground state, with core levels and field gradients, in VASP (175 atoms): 2,981 s on 16 vCPUs (Intel Xeon)."]}